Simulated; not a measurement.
{"material": "amorphous Sb₃₃Ge₁₄Te₅₃", "nominal_atomic_percent": {"Ge": 14.0, "Sb": 33.0, "Te": 53.0}, "how_its_cells_were_made": "A learned potential (a NEP) cooled 6 melts of about 100 atoms (starting temperature 1200 K) at 0.7 to 6.3 K/ps, under 0.3 GPa, and another, PET-MAD, annealed them. VASP, in r²SCAN+rVV10 without spin, then relaxed each glass's atoms and volume at 0 K. The melts were cooled under a load, which was chosen to bring six trial glasses near their measured densities. So fast a quench leaves more disorder than a real glass has, and the composition may really crystallise or unmix.", "remarks": ["Some of these results are doubtful; see the notes after them."], "cells": 5, "density": {"method": "The volume that VASP's r²SCAN+rVV10 gave after the learned potential's quench.", "known_error": "It was about 4% under the measured density in 32 chalcogenide glasses and films.", "g_per_cm3": 5.79}, "thermal_conductivity": {"method": "Calculated by the harmonic theory of Allen and Feldman, in r²SCAN+rVV10 without spin, by our plane-wave PAW DFT code. That relaxed each cell's atoms again at its volume, to 0.003 eV/Å, and found its force constants by perturbation theory, at 300 eV and Γ. They were interpolated to 4×4×4 wavevectors, with the long-ranged forces of the Born charges. Those forces are left out in cells 1 and 5, and the levels there are smeared by 0.05 eV. A mode's diffusivity sums its couplings to the others by the heat flux, and we gave that sum's delta function a Gaussian's standard deviation of 0.27 to 0.29 meV, which is four spacings of the lower half of the modes. The modes have Bose–Einstein statistics, and the structure is frozen at every temperature. Anharmonicity, the long free paths of sound waves, any electrons' heat and a film's interfaces are left out.", "known_error": "It usually reads low, and it failed its check on changes. For about 35 chalcogenide glasses and films at room temperature, it gave a median of about 0.75 of the measured value, and 0.6 to 1.15 for eight in ten. Most bulk selenides read about 0.7, as did Ge₂Sb₂Te₅, the best-measured film, while one laboratory's films and two Te-rich glasses mostly read high. It followed the changes among bulk Ge–Ga–Se glasses, but among like tellurides it did worse than assuming none. Other temperatures are unchecked, and many such glasses soften or crystallise below 600 K.", "numerical_tests": "In tests on about ten chalcogenide cells, another k-point moved the value at 300 K by up to 4%, and the recommended 500 eV by about 1% at most. Leaving out the Born charges' forces lowered it by 2 to 6%. VASP's force constants, with our own sum, gave 7% more in one cell. Twice the atoms moved GeSe₂'s by −1 ± 3%.", "cautions": ["Some of these results are doubtful; see the notes after them."], "at_300_k_w_per_m_k": 0.162, "its_standard_error_over_the_cells": 0.003, "by_cell_at_300_k_w_per_m_k": {"1": 0.17, "2": 0.169, "3": 0.153, "4": 0.159, "5": 0.158}, "thermal_diffusivity_at_300_k_mm2_per_s": 0.135, "by_temperature_w_per_m_k": {"100 K": 0.151, "150 K": 0.158, "200 K": 0.16, "250 K": 0.161, "300 K": 0.162, "400 K": 0.163, "500 K": 0.163, "600 K": 0.163}, "notes_on_the_results": {"cautions": ["In cells 1 and 5, some interpolated modes away from Γ are imaginary, and are left out.", "Cell 1: Its response to a field was very uneven, or off by over 10% by the program's estimate, so it was run again without the field."]}}, "minimum_thermal_conductivity": {"method": "Cahill and Pohl's formula, for comparison, with the speeds of sound from Voigt's averages of VASP's r²SCAN+rVV10 elastic constants. For those a learned potential proposed how the ions follow a strain.", "known_error": "It reads high. For about 35 chalcogenides, the value at 300 K was a median 1.3 times the measured one, and 1.1 to 2.1 for eight in ten. Such cells' Young's moduli average about 14% under the measured ones, so the speeds are probably a little low.", "longitudinal_and_transverse_speeds_km_per_s": [2.29, 1.24], "at_300_k_w_per_m_k": 0.25, "at_high_temperature_w_per_m_k": 0.25}, "thermodynamics": {"method": "Our harmonic sums over the same r²SCAN+rVV10 modes of our DFT code, at constant volume.", "known_error": "They weren't checked against measurements. They leave out anharmonicity, expansion, the glass transition and the configurational entropy.", "heat_capacity_j_per_g_k": {"100 K": 0.176, "150 K": 0.194, "200 K": 0.201, "250 K": 0.205, "300 K": 0.207, "400 K": 0.209, "500 K": 0.21, "600 K": 0.21}, "vibrational_entropy_at_300_k_j_per_k_and_mole_of_atoms": 49.1, "zero_point_energy_mev_per_atom": 18.0}, "vibrations": {"method": "Our sums over the same harmonic r²SCAN+rVV10 modes and Allen–Feldman diffusivities of our DFT code, with the cells pooled. A participation ratio is 1 where all atoms share a mode's energy equally.", "known_error": "They weren't checked against measurements. In four cells of various glasses, VASP's wavenumbers agreed within about 5 cm⁻¹ (root mean square). So small a cell describes the lowest band poorly, and overstates a localised mode's participation ratio.", "columns": ["per cent of the modes", "their mean diffusivity in mm²/s", "per cent of the conductivity at 300 K", "their mean participation ratio at Γ", "per cent of the infrared intensity at Γ, by the Born charges of cells 2, 3 and 4"], "by_wavenumber_per_cm": {"0 to 20": [3.3, 0.529, 13.1, 0.36, 0.7], "20 to 40": [12.0, 0.285, 25.9, 0.51, 4.5], "40 to 60": [16.8, 0.198, 25.0, 0.5, 9.8], "60 to 80": [15.5, 0.139, 16.2, 0.45, 11.8], "80 to 100": [9.1, 0.086, 5.9, 0.3, 13.5], "100 to 120": [6.8, 0.06, 3.0, 0.19, 16.7], "120 to 140": [9.9, 0.066, 4.8, 0.26, 19.3], "140 to 160": [12.4, 0.048, 4.3, 0.26, 12.8], "160 to 180": [8.5, 0.028, 1.7, 0.16, 5.4], "180 to 200": [2.1, 0.007, 0.1, 0.05, 1.9], "200 to 220": [2.3, 0.003, 0.0, 0.03, 2.7], "220 to 240": [1.2, 0.003, 0.0, 0.03, 0.9], "240 to 260": [0.1, 0.0, 0.0, 0.02, 0.1]}}, "dielectric_response": {"method": "Perturbation theory in r²SCAN+rVV10 by our DFT code, on one shifted k-point, with the ions' part from the harmonic modes at Γ. One soft mode can dominate that part in a cell, so these are medians over cells 2, 3 and 4.", "known_error": "These weren't checked against measurements, and defect levels in a quenched cell's gap can inflate them. In 99 chalcogenide cells the electronic constant was a median 6% above that of a method in VASP, and the static one 9%. In cells 2, 3 and 4, the program warned that the k-points may be too few for this response.", "electronic_dielectric_constant": 21.3, "static_dielectric_constant": 44.3, "mean_born_charges_e": {"Ge": 2.31, "Sb": 2.87, "Te": -2.38}}, "notes_on_the_results": {"remarks": ["3 of the 6 melts showed Bragg peaks at first, and ended amorphous only when cooled again, faster.", "1 of the 6 melts ended with crystallites or stacked layers, and is left out."]}, "run_times": ["r²SCAN+rVV10 relaxation, perturbation theory with a field and Allen–Feldman sums in our DFT code, 4 runs (98 to 102 atoms): 1,170 to 3,206 s each on 16 vCPUs (AMD EPYC).", "r²SCAN+rVV10 relaxation, perturbation theory and Allen–Feldman sums in our DFT code, 2 runs (98 to 102 atoms): 906 to 3,181 s each on 16 vCPUs (AMD EPYC)."]}